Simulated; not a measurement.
{"formula": "Nb3Ru4Zn", "space_group": "P4/mmm", "property": "electric field gradients and quadrupole couplings", "method": {"name": "r²SCAN", "program": "dft", "known_error": "In our tests on 74 crystals, 83 quadrupole couplings of various elements lay typically 10% from the measured ones, and within 25% four times in five, though small ones can be far off."}, "notes": ["The gradients are for atoms at rest. Vzz is the tensor's principal value of largest size. A coupling is the size of eQVzz/h, for the isotope's tabulated quadrupole moment Q (Stone, IAEA, INDC(NDS)-0833, 2021). A site's number counts its element's sites in the structure's order."], "caution": "Some of these results are doubtful; see the notes after them.", "structure": {"cell": {"a": 4.409, "c": 6.226}, "sites": [["Nb", "1a", 0, 0, 0], ["Nb", "1b", 0, 0, 0.5], ["Nb", "1c", 0.5, 0.5, 0], ["Ru", "4i", 0, 0.5, 0.2523], ["Zn", "1d", 0.5, 0.5, 0.5]], "relaxed_in": "r²SCAN", "starting_structure": "a calculated one from the Alexandria database"}, "values": {"sites": {"Nb1": {"Vzz_1e21_V_per_m2": -0.21, "asymmetry": 0.0, "Vzz_axis": "along c", "isotope": "93Nb", "quadrupole_coupling_size_MHz": 1.61, "highest_NQR_line_MHz": 0.268}, "Nb2": {"Vzz_1e21_V_per_m2": -4.93, "asymmetry": 0.0, "Vzz_axis": "along c", "isotope": "93Nb", "quadrupole_coupling_size_MHz": 38.1, "highest_NQR_line_MHz": 6.36}, "Nb3": {"Vzz_1e21_V_per_m2": 6.38, "asymmetry": 0.0, "Vzz_axis": "along c", "isotope": "93Nb", "quadrupole_coupling_size_MHz": 49.4, "highest_NQR_line_MHz": 8.23}, "Ru": {"Vzz_1e21_V_per_m2": 1.72, "asymmetry": 0.76, "isotope": "101Ru", "quadrupole_coupling_size_MHz": 19.2, "highest_NQR_line_MHz": 5.28}, "Zn": {"Vzz_1e21_V_per_m2": 0.05, "asymmetry": 0.0, "isotope": "67Zn", "quadrupole_coupling_size_MHz": 0.134, "highest_NQR_line_MHz": 0.04}}}, "ground_state": {"method": "r²SCAN", "program": "dft", "energy_above_hull_meV_per_atom": 13, "magnetic_order": "none"}, "notes_on_the_results": {"notes": ["At Nb1, a coarser mesh of k-points changes the gradient by 24%.", "By Löwdin's projections, Nb1's d orbitals hold 4.10 electrons, and dxy + dx²−y² − (dxz + dyz)/2 − dz² is −0.01, with z along the axis of Vzz; Nb2's d orbitals hold 4.19 electrons, and dxy + dx²−y² − (dxz + dyz)/2 − dz² is −0.16, with z along the axis of Vzz; Nb3's d orbitals hold 4.16 electrons, and dxy + dx²−y² − (dxz + dyz)/2 − dz² is +0.22, with z along the axis of Vzz. These counts move charge from anions to cations, so they compare only between sites with like neighbours, and to about 0.03 electron. A positive imbalance makes Vzz more positive, but uneven p orbitals, which aren't counted, often outweigh it.", "At Ru and Zn, a coarser mesh of k-points may change the gradient by up to a quarter, or by 0.04 × 10²¹ V/m² where it is small.", "The remaining notes are on the crystal's structure and ground state.", "The crystal lies 13 meV per atom above another structure of this formula, one built by analogy with a form of MgNb₃Ru₄, in space group I4/mmm."]}, "run_times": {"this_property": ["r²SCAN single point with electric field gradients (8 atoms, 3,042 k-points): 15 s on 16 vCPUs (AMD EPYC).", "r²SCAN single point with electric field gradients (8 atoms, 1,536 k-points): 23 s on 4 vCPUs (AMD EPYC).", "r²SCAN single point (8 atoms, 720 k-points): 24 s on 4 vCPUs (AMD EPYC).", "Together these used 7.1 vCPU-minutes."]}}